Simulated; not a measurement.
{"formula": "C10H11N3O2", "space_group": "P-1", "property": "relaxed structure and formation energy", "method": {"name": "r²SCAN+rVV10", "program": "dft", "known_error": "On molecular and organic crystals with hydrogen in our tests, none with a Hubbard U, it put 14 formation energies 0.1 eV per atom below their measured enthalpies, and made volumes 5% too small, on average. Its competing phases and elements may have used any of our builds. Put on one zero, their energies agreed within 0.13 meV per atom in nine of ten, but about one magnetic run in fifty ended in another state."}, "notes": ["The hull is built from a list of measured and predicted phases of these elements, in the same method. Most of those were relaxed by a learned potential and then loosely by DFT, which in a few left the potential's cell as it was.", "The formation energy leaves out zero-point energy, which matters with so much hydrogen, and in our tests those of compounds rich in N–H bonds lay 0.06 to 0.19 eV per atom below their measured enthalpies.", "The cohesive energy is relative to free atoms, and not to free molecules.", "An organic compound can lie far above the hull and still keep, since its bonds change only over high barriers.", "The groups are judged by their atoms' distances, and leave out bonds to metals.", "A label such as C1 counts that element's sites, in the structure's order.", "The formation energy is relative to graphite, H₂ molecules, O₂ molecules and N₂ molecules.", "Our list of phases has no other structure of this formula, so none was compared."], "caution": "Some of these results are doubtful; see the notes after them.", "structure": {"cell": {"a": 4.167, "b": 11.225, "c": 11.642, "alpha": 114.96, "beta": 99.28, "gamma": 95.86}, "sites": [["C", "2i", 0.0064, 0.1808, 0.301], ["C", "2i", 0.0481, 0.216, 0.1988], ["C", "2i", 0.205, 0.1499, 0.1055], ["C", "2i", 0.2538, 0.1867, 0.0003], ["C", "2i", 0.3146, 0.717, 0.4209], ["C", "2i", 0.393, 0.7595, 0.3277], ["C", "2i", 0.397, 0.4412, 0.7837], ["C", "2i", 0.3893, 0.5921, 0.4067], ["C", "2i", 0.4689, 0.4839, 0.6916], ["C", "2i", 0.4654, 0.3204, 0.7729], ["H", "2i", 0.0505, 0.6974, 0.7995], ["H", "2i", 0.1007, 0.0942, 0.303], ["H", "2i", 0.1089, 0.8757, 0.5255], ["H", "2i", 0.1317, 0.1061, 0.9042], ["H", "2i", 0.1578, 0.2771, 0.0116], ["H", "2i", 0.3071, 0.065, 0.1071], ["H", "2i", 0.284, 0.5015, 0.8609], ["H", "2i", 0.3265, 0.5579, 0.4755], ["H", "2i", 0.4144, 0.5784, 0.6973], ["H", "2i", 0.4109, 0.2825, 0.8403], ["H", "2i", 0.5165, 0.2029, -0.0011], ["O", "2i", 0.176, 0.9503, 0.4109], ["O", "2i", 0.4362, 0.9217, 0.2568], ["N", "2i", 0.1401, 0.7474, 0.6113], ["N", "2i", 0.176, 0.7889, 0.5198], ["N", "2i", 0.333, 0.8831, 0.3316]], "relaxed_in": "r²SCAN+rVV10", "before_relaxation": {"source": "a measured one from the Crystallography Open Database", "space_group": "P-1", "cell": {"a": 4.239, "b": 11.456, "c": 11.984, "alpha": 113.27, "beta": 96.53, "gamma": 95.59}, "sites": [["C", "2i", 0.006, 0.1857, 0.3056], ["C", "2i", 0.0549, 0.2191, 0.2053], ["C", "2i", 0.2028, 0.1556, 0.1144], ["C", "2i", 0.2639, 0.1906, 0.0102], ["C", "2i", 0.3164, 0.7198, 0.4226], ["C", "2i", 0.3899, 0.7592, 0.3314], ["C", "2i", 0.3955, 0.4328, 0.7745], ["C", "2i", 0.3954, 0.5993, 0.4117], ["C", "2i", 0.4654, 0.4732, 0.6834], ["C", "2i", 0.4679, 0.3169, 0.7666], ["H", "2i", 0.0243, 0.7084, 0.7958], ["H", "2i", 0.0791, 0.1129, 0.3087], ["H", "2i", 0.1193, 0.8605, 0.5246], ["H", "2i", 0.1535, 0.1237, 0.9339], ["H", "2i", 0.1868, 0.2699, 0.0214], ["H", "2i", 0.2765, 0.082, 0.1149], ["H", "2i", 0.3012, 0.484, 0.8394], ["H", "2i", 0.3511, 0.5692, 0.4707], ["H", "2i", 0.4153, 0.552, 0.6879], ["H", "2i", 0.4228, 0.2883, 0.8265], ["H", "2i", 0.4905, 0.2007, 0.0084], ["O", "2i", 0.1759, 0.9475, 0.4108], ["O", "2i", 0.4104, 0.9135, 0.2536], ["N", "2i", 0.1366, 0.7459, 0.6088], ["N", "2i", 0.1795, 0.7892, 0.5192], ["N", "2i", 0.3249, 0.881, 0.3329]]}}, "values": {"formation_energy_eV_per_atom": -0.03, "energy_above_hull_meV_per_atom": 362, "cohesive_energy_eV_per_atom": 4.76, "band_gap_eV": 1.41, "gap_is_direct": false, "least_direct_gap_eV": 1.6, "density_g_per_cm3": 1.42, "volume_Å3_per_atom": 9.2, "magnetic_order": "none", "covalent_groups_of_non_metals_per_formula_unit": {"C10H11N3O2": 1}, "dimensions_of_bonding": 0, "is_polar": false, "nearest_neighbours_Å": {"H–N": 1.02, "C–H": 1.08, "O–N": 1.24, "C–N": 1.29}, "neighbours": {"C1": "1 H at 1.09 Å, 1 N at 1.29 Å and 1 C at 1.43 Å (N–C–C 119°)", "C2, C3, C7, C8, C9 and C10": "1 H at 1.08 to 1.09 Å and 2 C at 1.34 to 1.48 Å (C–C–C 119 to 124°)", "C4": "3 H (2 at 1.09 and 1 at 1.10 Å) and 1 C at 1.48 Å", "C5 and C6": "1 N at 1.36 to 1.42 Å and 2 C at 1.40 to 1.42 Å", "H1, H2, H4, H5, H6, H7, H8, H9, H10 and H11": "1 C at 1.08 to 1.10 Å", "H3": "1 N at 1.02 Å, facing 1 O at 1.89 Å (N–H···O 125°)", "O1 and O2": "1 N at 1.24 to 1.25 Å", "N1": "1 C at 1.29 Å and 1 N at 1.35 Å (C–N–N 116°)", "N2": "1 H at 1.02 Å, 1 N at 1.35 Å and 1 C at 1.36 Å (N–N–C 120°)", "N3": "2 O at 1.24 and 1.25 Å (122° apart) and 1 C at 1.42 Å"}, "lowest_mixture_of_other_formulas": [{"formula": "C", "share_of_atoms": 0.365}, {"formula": "NH3·H2O", "space_group": "Pbca", "share_of_atoms": 0.269, "formation_energy_eV_per_atom": -0.675}, {"formula": "NH4CH2O2N", "space_group": "Ibam", "share_of_atoms": 0.211, "formation_energy_eV_per_atom": -0.731, "structure_is_from": "the Materials Project"}, {"formula": "NH3", "space_group": "P2_13", "share_of_atoms": 0.154, "formation_energy_eV_per_atom": -0.365, "structure_is_from": "the Materials Project"}], "energy_above_that_mixture_meV_per_atom": 362}, "measured": ["Measured at an unlisted temperature: a = 4.239 Å, b = 11.456 Å, c = 11.984 Å, α = 113.27°, β = 96.53° and γ = 95.59° (Yin et al., Acta Crystallographica E, 2009; COD 2223358). The relaxed volume is 8.8% smaller. In the measured cell, the relaxed fractional coordinates put every atom but H within 0.13 Å of its measured place, and every H within 0.33 Å. A measured place of H is often rough, above all where it was found with X-rays, which hardly see H and put it too near the atom that it is bonded to."], "notes_on_the_results": {"notes": ["DFT reaches this structure both by itself and after a learned potential has taken the relaxation's first steps. No distortion of lower symmetry was looked for, except any that an order of spins or orbitals brings, so the crystal may be unstable against one.", "Its volume ends 9% smaller than in the measured structure from which it began. The calculation leaves out thermal and zero-point expansion.", "The strongest bonds, judged by their lengths, form separate C₁₀H₁₁O₂N₃ groups, and the shortest contact between those is H–H at 2.20 Å. Between atoms other than H it is O–O at 2.66 Å.", "No moments survive from a start with parallel spins.", "The band gap is indirect, from the zone-boundary point k = (−0.5, 0.5, 0.5) to the zone-boundary point k = (0, 0.5, −0.5). The least direct gap lies at a point near k = (0.4, 0.26, −0.52). Here k is in the reciprocal axes of the conventional cell.", "In our tests on crystals of molecules, so narrow a gap in r²SCAN+rVV10 was typically 25 to 40% narrower than HSE06's, which may itself be too narrow."]}, "run_times": {"relaxation_and_ground_state": ["The learned potential PET-MAD, first guess at the structure, which DFT may not use (52 atoms): 26 s on 4 vCPUs (Intel Xeon).", "r²SCAN+rVV10 single point, 2 runs (52 atoms, 20 k-points, spin-polarised): 10 to 16 s each on 16 vCPUs (Intel Xeon).", "r²SCAN+rVV10 relaxation, 5 runs (52 atoms): from 12 s (16 k-points, 8 steps) to 36 s (20 k-points, 15 steps) on 16 vCPUs (Intel Xeon), summing to 2.0 min.", "r²SCAN+rVV10 single point with band energies, 2 runs (52 atoms, 20 k-points): 13 s (bands at 45 k-points) and 20 s (bands at 105 k-points) on 16 vCPUs (Intel Xeon).", "Together these used 49 vCPU-minutes."]}}